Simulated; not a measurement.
{"formula": "Na2HgGaF8", "space_group": "Cmmm", "property": "magnetic ordering temperature, exchange couplings and magnons", "method": {"name": "r²SCAN linear response, with a classical Monte Carlo", "program": "The DFT code and UppASD 6.0.2", "known_error": "Our tests had too few crystals with such spins to give its error."}, "notes": ["The spins are turned slightly, with all the electrons free to relax, and the energy is mapped on E = −Σ J e·e over pairs of unit vectors, so a positive J favours parallel spins.", "The response is on a k-mesh of 96 points, with 252 empty bands and a smearing of 0.05 eV.", "The Curie–Weiss temperature is much rougher than an ordering temperature, and can have the wrong sign where couplings compete.", "An element's sites are numbered as they come in the structure.", "The values leave out spin–orbit coupling.", "The remaining notes are on the crystal's structure and ground state.", "r²SCAN can choose the wrong magnetic order, or give one to a crystal that really has none."], "caution": "Some of these results are doubtful; see the notes after them.", "structure": {"cell": {"a": 6.845, "b": 7.147, "c": 6.677}, "sites": [["Na", "4k", 0, 0, 0.2692], ["Hg", "2b", 0.5, 0, 0], ["Ga", "2c", 0.5, 0, 0.5], ["F", "4g", 0.2054, 0, 0], ["F", "4h", 0.232, 0, 0.5], ["F", "8n", 0, 0.3189, 0.2828]], "relaxed_in": "r²SCAN", "starting_structure": "a calculated one from the Alexandria database"}, "values": {"neel_temperature_K": null}, "ground_state": {"method": "r²SCAN", "program": "dft", "energy_above_hull_meV_per_atom": 37, "magnetic_order": "antiferromagnetic"}, "notes_on_the_results": {"notes": ["None of the figures below is given as a value, since its spins lie on molecules or small clusters, whose atoms turn together, and the model takes each atom for a spin of its own.", "In this calculation it is an insulator. Its spins are Hg 0.58 and F1 0.18 μB, with what they induce around them.", "The chief couplings in meV, each with the first atom's number of such neighbours and how their spins lie: Hg–F1 +102.6 (2 at 2.02 Å, parallel), +0.04 (4 at 3.84 Å, half opposed), −0.14 (4 at 6.97 Å, opposed); F1–F1 +1.3 (1 at 2.81 Å, opposed), −0.08 (2 at 3.63 Å, half opposed), +6.1 (1 at 4.03 Å, parallel).", "All of one atom's couplings add up to: Hg +214, F1 +110 meV. In such a sum each counts as positive where it favours this order. The model fades them out between 7 and 14 Å, and each sum is of the faded ones, though the chief couplings are given whole. In the model, parallel spins lie 3.6 meV per spin above this order, with the structure held.", "In the model this order is stable against every small turn, so no spiral, canting or other order lies lower.", "In a classical Monte Carlo (UppASD) it is disordered even at a twenty-fifth of the 592 K of mean field, so no ordering temperature or magnons are given. Its couplings of over a twentieth of the strongest join the spins only into small groups. The Curie–Weiss temperature is +383 K for these classical spins.", "With the same couplings, quantum spins that all had one S would have mean-field and Curie–Weiss temperatures (S + 1)/S times as large as these classical ones. But the model's moments differ in size, and if the real spins do too, no such factor holds.", "The remaining notes are on the crystal's structure and ground state.", "At its size, the gap in r²SCAN is typically 20 to 40% too narrow, by our tests, and can be under half the real one."]}, "run_times": {"this_property": ["r²SCAN single point (24 atoms, 54 k-points, spin-polarised, light settings): 6 s on 16 vCPUs (Intel Xeon).", "r²SCAN single point with exchange couplings (24 atoms, 96 k-points, spin-polarised): 17 min on 16 vCPUs (Intel Xeon).", "UppASD, classical Heisenberg Monte Carlo temperature scan with the model's ground state and spin waves (6 spins and 626 couplings per cell, supercells of some thousands of spins): 10 s on 16 vCPUs (AMD EPYC).", "Together these used 4.5 vCPU-hours."]}}